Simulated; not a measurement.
{"formula": "CuAuF5", "space_group": "P-1", "property": "magnetic ordering temperature, exchange couplings and magnons", "method": {"name": "r²SCAN fit to collinear orders' energies, with a classical Monte Carlo", "program": "The DFT code and UppASD 6.0.2", "known_error": "On insulators in our tests, it came within a quarter of the measured ordering temperature for 8 of 17, and was mostly too high."}, "notes": ["The couplings are from the energies of collinear orders, with the relaxed crystal held. 30 runs were made, in cells of up to 28 atoms. The k-meshes have 48 to 112 points.", "The Curie–Weiss temperature is much rougher than an ordering temperature, and can have the wrong sign where couplings compete.", "With the same couplings, quantum spins S would have mean-field and Curie–Weiss temperatures (S + 1)/S times as large as these classical ones.", "The values leave out spin–orbit coupling.", "The remaining notes are on the crystal's structure and ground state.", "r²SCAN can choose the wrong magnetic order, or give one to a crystal that really has none."], "caution": "Some of these results are doubtful; see the notes after them.", "structure": {"cell": {"a": 3.718, "b": 4.99, "c": 5.493, "alpha": 89.89, "beta": 83.06, "gamma": 71.29}, "sites": [["Cu", "1a", 0, 0, 0], ["Au", "1g", 0, 0.5, 0.5], ["F", "1d", 0.5, 0, 0], ["F", "2i", 0.1414, 0.6355, 0.1828], ["F", "2i", 0.1772, 0.7735, 0.6595]], "relaxed_in": "r²SCAN", "starting_structure": "a measured one from the Crystallography Open Database"}, "values": {"neel_temperature_K": null}, "ground_state": {"method": "r²SCAN", "program": "dft", "energy_above_hull_meV_per_atom": 0, "magnetic_order": "antiferromagnetic"}, "notes_on_the_results": {"notes": ["This fit gave KCuF₃ five times its measured temperature, so with spins on Cu none of the figures below is given as a value.", "They are fitted to E = −Σ J e·e over pairs of unit vectors, so a positive J favours parallel spins. There are 12 couplings, out to 7.5 Å, which take in those of longer bonds. Of the couplings, 2 are too small to tell from none, and taken as none. The fit misses the energies by 0.02 meV per spin, where those energies span 91 meV per spin. The spins are Cu 1.0 μB, by the orders' net moments.", "The chief couplings in meV, each with the first atom's number of such neighbours and how their spins lie: Cu–Cu −44.9 (2 at 3.72 Å, opposed), −0.18 (2 at 4.99 Å, parallel), −0.05 (2 at 5.18 Å, opposed), −0.11 (2 at 5.49 Å, parallel), −0.02 (2 at 6.25 Å, opposed), −0.02 (2 at 7.00 Å, opposed), −0.02 (2 at 7.11 Å, opposed), −1.5 (2 at 7.43 Å, parallel), +0.3 (4 at 7.43 Å, parallel).", "All of one atom's couplings add up to: Cu +87.8 meV. In such a sum each counts as positive where it favours this order. In the model, parallel spins lie 90 meV per spin above this order, with the structure held.", "Cooled in UppASD, the model ends in another collinear order, 0.39 meV per spin below this order. That gain is 0.9% of the cooled state's energy. In that state the Cu–Cu pairs at 4.99 Å that are parallel in this order have a mean cosine of −1.00, and the Cu–Cu pairs at 5.49 Å that are parallel in this order have a mean cosine of −1.00.", "In a classical Monte Carlo (UppASD) the cooled state orders at 67 K, against 343 K in mean field. That state isn't the collinear order that was calculated, but is nearly level with it and has no net moment either. The Curie–Weiss temperature is −357 K.", "The remaining notes are on the crystal's structure and ground state.", "Without a U, the gap in r²SCAN of a compound with moments on an open d shell can be several times too narrow."]}, "run_times": {"this_property": ["r²SCAN single point, 30 runs (spin-polarised): from 17 s to 3.8 min (both of those: 14 atoms, 96 k-points) on 16 vCPUs, summing to 29 min.", "UppASD, classical Heisenberg Monte Carlo temperature scan with the model's ground state (2 spins and 20 couplings per cell, supercells of some thousands of spins): 27 s on 16 vCPUs (AMD EPYC).", "Together these used 7.9 vCPU-hours."]}}